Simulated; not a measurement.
{"formula": "PtS", "space_group": "P4_2/mmc", "property": "thermal expansion", "method": {"name": "the quasi-harmonic approximation to first order (Grüneisen's relation), by finite displacements in r²SCAN", "program": "The DFT code for the forces and stresses, with our own scripts for the phonons and their sums", "known_error": "In our test of r²SCAN on 31 insulators without moments, mostly simple and all bonded in three dimensions, the mean coefficient near 300 K was typically 9% from the measured one, and nine in ten were within 20%, while the seven whose axes were compared, all uniaxial, were typically 1 × 10⁻⁶/K off along an axis and 4 at worst, which a crystal that expands more may exceed."}, "notes": ["The phonons are frozen waves at 8 special wavevectors, in supercells of up to 24 atoms, with the crystal pulled and pushed by up to 0.8%.", "The modes and the stiffness are kept as at 0 K, so above 300 K a real crystal's coefficient usually rises further than these do.", "The full quasi-harmonic approximation, which lets the crystal soften as it swells and here, as a simplification, takes each frequency as a straight line in the strain, tends to overshoot in insulators.", "The listed modes are at the volume of 0 K, and their Grüneisen parameters are for pressure from all sides. A single mode's is less sure than a group's, above all at a low frequency.", "Left out are defects, melting and other changes of phase, and any anharmonicity beyond the modes' shift with strain.", "A mean coefficient is over the directions, and at one temperature unless a range is named. The bulk moduli are Reuss's bound. Those at 0 and 300 K are the static lattice's at those temperatures' volumes, so they have only the softening that comes from swelling. The modes are grouped by frequency, and their Grüneisen parameters are weighted by heat capacity. Those, the thermal pressures and any compliances are at the volume of 0 K with zero-point motion, and the mean coefficient is the thermal pressure over three times the modulus there.", "Wavevectors q are in the reciprocal axes of the conventional cell.", "The values leave out spin–orbit coupling."], "caution": "Some of these results are doubtful; see the notes after them.", "structure": {"cell": {"a": 3.495, "c": 6.112}, "sites": [["Pt", "2c", 0, 0.5, 0], ["S", "2e", 0, 0, 0.25]], "relaxed_in": "r²SCAN", "starting_structure": "a measured one from the Crystallography Open Database"}, "values": {"mean_linear_expansion_at_300_K_1e-6_per_K": 4.1, "expansion_by_axis_at_300_K_1e-6_per_K": {"a": 3.3, "b": 3.3, "c": 5.7}, "thermal_pressure_by_axis_at_300_K_MPa_per_K": {"a": 1.6, "b": 1.6, "c": 2.7}, "compliances_at_0_K_per_TPa": {"S11 + S12": 5.86, "S13": -2.29, "S33": 4.93}, "mean_linear_expansion_by_temperature_1e-6_per_K": {"100 K": null, "200 K": 3.3, "300 K": 4.1, "400 K": 4.5, "500 K": 4.7, "700 K": 4.9, "1000 K": 5.0, "1300 K": 5.1}, "mean_linear_expansion_from_300_to_1000_K_1e-6_per_K": 4.8, "fully_quasi_harmonic_expansion_at_300_K_1e-6_per_K": 4.2, "mean_gruneisen_parameter_at_300_K": 0.87, "mean_frequency_by_half_of_the_modes_cm-1": {"lower": 111, "upper": 383}, "gruneisen_parameter_by_half_of_the_modes": {"lower": 0.5, "upper": 1.4}, "part_of_mean_expansion_by_half_of_the_modes_1e-6_per_K": {"lower": 1.2, "upper": 2.9}, "thermal_pressure_at_300_K_MPa_per_K": 1.7, "zero_point_swelling_percent_of_volume": 0.36, "volume_at_300_K_Å3_per_atom": 18.77, "density_at_300_K_g_per_cm3": 10.05, "static_bulk_modulus_GPa": 136, "bulk_modulus_at_0_K_GPa": 134, "bulk_modulus_at_300_K_GPa": 133, "heat_capacity_at_constant_pressure_at_300_K_J_per_K_mol_atoms": 21.7, "specific_heat_at_300_K_J_per_g_K": 0.191, "calculated_wavevectors": [{"at": "q = (1/6, 0, 0)", "percent_of_zone": 11.1, "modes_as_cm-1_and_gruneisen_parameter": [[18, -3.4], [32, -0.3], [64, 1.2], [107, 0.5], [125, 0.8], [158, 1.0], [319, 1.52], [327, 1.33], [390, 1.34], [394, 1.39], [404, 1.34], [468, 1.25]]}, {"at": "q = (1/6, 0, 1/2)", "percent_of_zone": 11.1, "modes_as_cm-1_and_gruneisen_parameter": [[50, -0.5], [80, 0.5], [81, 0.1], [96, 0.4], [131, 1.5], [135, 1.1], [349, 1.72], [353, 1.11], [358, 1.64], [368, 1.18], [430, 1.31], [431, 1.24]]}, {"at": "X", "percent_of_zone": 5.6, "modes_as_cm-1_and_gruneisen_parameter": [[41, -2.8], [87, 0.7], [100, -0.6], [113, 1.6], [127, 0.3], [183, 1.64], [326, 1.82], [352, 1.55], [357, 1.16], [383, 1.53], [422, 1.24], [443, 1.2]]}, {"at": "R", "percent_of_zone": 5.6, "modes_as_cm-1_and_gruneisen_parameter": [[51, 0.4], [73, 0.7], [109, -0.2], [114, 0.8], [149, 0.9], [179, 1.71], [320, 1.22], [370, 1.47], [388, 1.33], [395, 1.38], [415, 1.24], [424, 1.47]]}, {"at": "q = (1/3, 1/6, 0)", "percent_of_zone": 22.2, "modes_as_cm-1_and_gruneisen_parameter": [[67, -0.4], [88, 0.7], [93, 0.7], [112, 0.3], [147, 0.9], [161, 1.5], [335, 1.63], [351, 1.34], [367, 1.46], [383, 1.49], [400, 1.32], [453, 1.17]]}, {"at": "q = (1/3, 1/6, 1/2)", "percent_of_zone": 22.2, "modes_as_cm-1_and_gruneisen_parameter": [[66, 0.0], [94, -0.1], [102, 0.9], [118, 0.3], [142, 0.9], [158, 1.7], [335, 1.3], [367, 1.39], [371, 1.51], [384, 1.44], [420, 1.27], [425, 1.36]]}, {"at": "q = (1/2, 1/3, 0)", "percent_of_zone": 11.1, "modes_as_cm-1_and_gruneisen_parameter": [[52, -3.0], [120, 0.2], [134, 0.9], [140, 0.7], [153, 1.3], [182, 1.81], [358, 1.73], [365, 1.42], [368, 1.48], [382, 1.39], [386, 1.28], [435, 1.13]]}, {"at": "q = (1/2, 1/3, 1/2)", "percent_of_zone": 11.1, "modes_as_cm-1_and_gruneisen_parameter": [[74, -0.5], [91, -0.5], [125, 0.3], [139, 0.6], [156, 1.5], [178, 1.63], [331, 1.53], [350, 1.49], [388, 1.5], [399, 1.39], [402, 1.29], [421, 1.27]]}]}, "measured": ["The measured heat capacity is 21.7 J/(K·mol of atoms), at 298 K (quoted by the CRC Handbook of Chemistry and Physics, 2000).", "Measured: density 10.04 g/cm³ (300 K).", "Measured: density 10.254 g/cm³ (cooperite, X-ray).", "Measured: heat capacity 43.4 J/(mol K) (298.15 K, evaluated table of thermochemical data).", "Measured: heat capacity 10.37 cal/(mol K), or 21.69 J/(K·mol of atoms) (298 K).", "Measured: heat capacity 10.37 cal/(mol K) (298 K).", "Measured: volume 18.36 Å³/atom (diffraction)."], "ground_state": {"method": "r²SCAN", "program": "dft", "energy_above_hull_meV_per_atom": 0, "magnetic_order": "none"}, "notes_on_the_results": {"notes": ["As a check, a set that samples the zone more coarsely (2 special wavevectors, in supercells of up to 16 atoms) gives a mean coefficient of 4.3 × 10⁻⁶/K and a mean Grüneisen parameter of 0.90. Along an axis the two sets' coefficients differ by up to 0.3 × 10⁻⁶/K. Both sets were chosen by the learned potentials PET-OMAD and PET-MAD, which give 6.2 and 3.8 × 10⁻⁶/K for the mean coefficient, on structures that the potentials relaxed and DFT didn't.", "At 100 K these wavevectors give a mean coefficient of 1.3 × 10⁻⁶/K, which may be far off and isn't counted as a result, since they stand poorly for the lowest modes.", "In the coarser set of wavevectors, the Grüneisen parameters of the groups of modes differ by up to 0.07, and their mean frequencies by up to 1%.", "Modes with a negative Grüneisen parameter cancel 12% of what the rest adds to the mean coefficient. In the coarser set that share is 8%.", "In DFT the crystal has no imaginary mode at the wavevectors that were calculated for these numbers, near the volume that zero-point motion gives it. It is stable throughout the zone in the learned potentials PET-OMAD, PET-MAD and PET-OMat, on structures that the potentials relaxed and DFT didn't.", "A separate calculation of its harmonic spectrum, by frozen waves, found no imaginary mode at its own wavevectors.", "The remaining notes are on the crystal's structure and ground state.", "Learned potentials relaxed some other structures of this formula and put them higher, and DFT didn't calculate them, so one may still be lower.", "At its size, the gap in r²SCAN is typically 20 to 40% too narrow, by our tests, and can be under half the real one."]}, "run_times": {"this_property": ["The learned potential PET-OMAD, relaxation, and quasi-harmonic phonons in supercells (4-atom unit cell): 97 s on 4 vCPUs (AMD EPYC).", "The learned potential PET-MAD, relaxation, and quasi-harmonic phonons in supercells (4-atom unit cell): 1.8 min on 4 vCPUs (AMD EPYC).", "The learned potential PET-OMat, relaxation, and quasi-harmonic phonons in supercells (4-atom unit cell): 1.7 min on 4 vCPUs (AMD EPYC).", "r²SCAN single point, 10 runs (4 atoms, 720 k-points): 6 to 10 s each on 4 vCPUs (AMD EPYC), summing to 79 s.", "r²SCAN single point, 112 runs: from 11 s (8 atoms, 336 k-points) to 73 s (24 atoms, 144 k-points) on 16 vCPUs, summing to 63 min.", "Together these used 17 vCPU-hours."]}}